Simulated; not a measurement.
{"formula": "BaCaGa", "space_group": "I4mm", "property": "magnetic moments under pressure", "method": {"name": "r²SCAN, from cells of slightly less and more volume with the shape and atoms relaxed, at 0 K", "program": "dft", "known_error": "In our tests of r²SCAN on three strongly magnetic metals, the net moment's fall with pressure was within 12% of the measured one in two of them, but three times too small in YFe₂, and in 29 crystals whose d ln m/d ln V was 1 or more, another meta-GGA found no magnetic order in half, and typically differed by a factor of two in the rest."}, "caution": "The crystal's structure or ground state is in some doubt; see the notes after the results.", "values": {"log_moment_slope_with_log_volume": 0.98, "hydrostatic_bulk_modulus_GPa": 20.7}, "structure": {"cell": {"a": 3.884, "c": 14.42}, "sites": [["Ba", "2a", 0, 0, 0], ["Ca", "2a", 0, 0, 0.2572], ["Ga", "2a", 0, 0, 0.6508]], "relaxed_in": "r²SCAN", "starting_structure": "a calculated one from the Alexandria database"}, "ground_state": {"method": "r²SCAN", "program": "dft", "energy_above_hull_meV_per_atom": 46, "magnetic_order": "antiferromagnetic"}, "notes_on_the_results": {"notes": ["With 2% less and more volume (steps of 0.02 in ln V), and the shape and atoms relaxed, in the same magnetic order, the pressure changes by +0.43 and −0.40 GPa, which is a bulk modulus of 20.7 GPa. Each 1% of volume changes a by 0.26% and c by 0.49%.", "The integral of the spin density's size, which is 0.25 μB per atom, changes by −1.99% when squeezed and by +1.95% when stretched, so d ln m/d ln V is 0.98.", "The remaining notes are on the crystal's structure and ground state.", "Only some starts reach its moments, and DFT often gives such a metal moments that the real one lacks, so this one's may not be real."]}, "run_times": {"this_property": ["r²SCAN relaxation in a fixed cell, 6 runs (6 atoms, 400 k-points, spin-polarised): from 25 s (1 step) to 51 s (3 steps) on 16 vCPUs, summing to 3.6 min."]}}